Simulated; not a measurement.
{"material": "amorphous Ge₅₄Ti₄₆ oxide", "family": "optical oxide films and glasses", "design": {"base": "Ti", "second": "Ge", "second_percent": 54, "third": null, "third_percent": 0, "fourth": null, "fourth_percent": 0}, "nominal_atomic_percent": {"Ge": 18.0, "O": 66.67, "Ti": 15.33}, "method": "One cell of this glass, which learned potentials quenched from the melt and DFT then relaxed. One cell's values scatter about the glass's. Springs kept the hot anions from pairing. So fast a quench leaves more disorder than a real glass has, and the composition may really crystallise or unmix. VASP then calculated the cells in r²SCAN+rVV10 at one k-point, without spin. A cell counts as relaxed if no force is over 0.15 eV/Å. A learned potential proposes how the ions follow a strain or a field, and directions in which it slides are pinned. That can leave one cell's modulus a fifth too high. The moduli are Voigt's averages, an upper bound. Neighbours are counted within 1.32 times the cation's usual distance to its three nearest anions, and their means are over the cations. The mean bond length averages each kind of bond's median. The formation energy is from the elements' crystals and molecules, whose runs had their own cutoff and k-meshes, with no correction. The electrons' responses are plain r²SCAN's. The spectrum is of independent electrons on a finer mesh, with the empty bands raised by HSE06's shift. Tauc's line is fitted where α is 30,000 to 200,000 per cm, and no gap is given where it ends well below the cells' lowest transitions. The index is at 633 nm, from ε∞ in a finite field, with that spectrum's dispersion.", "check_against_measurements": {"summary": "Against measurements on dense films and bulk glasses of oxides and oxynitrides, this method's mean error, and its root-mean-square error in a change, were: density 1% low and 5% (45 cases); Young's modulus 18% low and 21% (29 cases); index 1% high and 3% (34 cases); dielectric constant κ 3% low and 37% (76 cases); Tauc gap 13% low and 23% (31 cases, and 1 with no value). Over amorphous materials of all sorts, they were 1% high and 2% for 50 bond lengths, and 1% high and 13% for 53 coordination numbers. No formation energy or thermal conductivity was compared.", "properties": {"density": {"bar": "met", "least_change_taken_as_resolved": "12%"}, "Young's modulus": {"bar": "missed, with an error in a change of 21% (23% among films), against a bar of 11% and 64% for predicting no change", "least_change_taken_as_resolved": "26%"}, "refractive index": {"bar": "missed, with an error in a change of 4.1% among films, against a bar of 3.5% and 19% for predicting no change", "least_change_taken_as_resolved": "7%"}, "dielectric constant κ": {"bar": "missed, with an error in a change of 37% (45% among films), against a bar of 15% and 90% for predicting no change", "least_change_taken_as_resolved": "57%"}, "Tauc gap": {"bar": "missed, with an error in a change of 23%, against a bar of 9% and 39% for predicting no change", "least_change_taken_as_resolved": "26%"}, "mean bond length": {"bar": "missed, with an error in a change of 2.7% among films, against a bar of 2% and 22% for predicting no change", "least_change_taken_as_resolved": "4%"}, "mean coordination number": {"bar": "missed, with an error in a change of 13% (15% among films), against a bar of 10% and 69% for predicting no change", "least_change_taken_as_resolved": "17%"}}}, "atoms_in_the_cell": {"Ge": 18, "O": 66, "Ti": 15}, "density_g_per_cm3": 3.285, "youngs_modulus_gpa": 45.426, "mean_coordination": 4.424, "mean_bond_length_angstrom": 1.808, "formation_energy_ev_per_atom": -2.393, "static_dielectric_constant": 9.082, "refractive_index": 1.806, "tauc_gap_ev": 4.686, "bulk_modulus_gpa": 32.671, "shear_modulus_gpa": 17.909, "electronic_dielectric_constant": 3.145, "hse06_gap_between_levels_at_gamma_ev": 4.575, "failures": [], "structure_from_the_learned_potential": {"cubic_cell_side_angstrom": 11.57, "positions_angstrom": {"Ge": [[10.025, 8.465, 2.334], [1.431, 9.182, 1.17], [5.916, 3.797, 6.515], [0.684, 5.671, 6.517], [2.872, 11.345, 2.952], [8.459, 3.41, 11.472], [4.687, 9.061, 8.231], [2.26, 5.631, 3.674], [7.751, 5.708, 5.226], [4.34, 4.157, 2.115], [6.856, 5.778, 2.314], [8.487, 9.721, 9.728], [5.721, 10.903, 2.235], [11.282, 8.506, 10.227], [2.51, 6.38, 0.867], [5.291, 0.364, 9.288], [7.497, 7.727, 7.642], [9.382, 2.896, 2.905]], "O": [[9.031, 2.963, 7.967], [5.785, 7.787, 7.697], [5.731, 6.921, 2.929], [3.961, 9.97, 6.915], [0.591, 7.929, 8.835], [8.705, 4.852, 6.413], [10.93, 1.696, 5.992], [7.78, 8.328, 10.512], [9.355, 3.786, 1.384], [9.468, 10.09, 2.563], [8.632, 4.776, 10.326], [3.279, 4.135, 3.576], [4.223, 0.267, 1.938], [11.318, 4.289, 7.004], [5.447, 8.65, 4.883], [5.439, 9.251, 1.985], [1.046, 9.291, 11.055], [9.107, 0.277, 7.765], [1.146, 5.202, 4.908], [8.151, 5.708, 3.546], [11.209, 7.086, 6.428], [6.496, 4.268, 8.12], [0.016, 11.159, 4.231], [1.995, 5.924, 7.636], [6.538, 1.42, 8.661], [5.565, 10.182, 9.233], [6.746, 0.44, 1.402], [2.218, 1.836, 6.271], [1.993, 6.262, 10.784], [3.149, 7.078, 3.93], [3.706, 0.645, 8.605], [6.954, 2.517, 5.898], [10.371, 7.141, 10.807], [6.788, 2.945, 0.1], [4.104, 2.771, 1.153], [4.295, 0.595, 5.688], [9.712, 9.777, 5.65], [8.313, 9.257, 7.964], [1.651, 10.743, 1.855], [8.29, 6.495, 8.526], [4.031, 5.586, 1.123], [6.107, 5.294, 5.565], [8.525, 0.43, 4.883], [6.0, 4.281, 2.571], [10.213, 9.834, 9.918], [0.111, 8.298, 1.863], [8.088, 7.402, 5.919], [7.331, 5.828, 0.659], [10.21, 1.374, 2.691], [4.949, 0.812, 10.905], [8.903, 7.62, 1.36], [4.26, 3.4, 6.299], [3.606, 10.065, 3.918], [2.814, 8.089, 1.309], [7.712, 2.418, 3.156], [2.247, 1.119, 3.901], [1.458, 5.665, 2.09], [10.115, 7.623, 3.882], [5.103, 2.158, 3.911], [1.384, 11.094, 6.608], [9.911, 3.629, 4.398], [9.12, 2.091, 10.538], [3.482, 8.147, 9.064], [6.166, 11.246, 3.931], [6.633, 10.67, 6.422], [7.899, 11.275, 10.089]], "Ti": [[8.232, 4.593, 8.413], [3.634, 2.294, 4.943], [8.426, 10.906, 6.435], [5.574, 1.736, 0.688], [9.938, 11.45, 3.678], [2.093, 7.009, 9.103], [5.15, 10.353, 5.347], [4.568, 8.201, 3.349], [0.814, 0.761, 5.43], [3.021, 0.257, 7.011], [6.805, 1.529, 4.364], [10.043, 3.266, 6.254], [8.322, 1.262, 9.109], [8.594, 6.865, 11.276], [9.948, 8.018, 5.563]]}}, "structure_relaxed_by_dft": {"cubic_cell_side_angstrom": 11.591, "positions_angstrom": {"Ge": [[10.033, 8.476, 2.342], [1.433, 9.197, 1.173], [5.944, 3.797, 6.539], [0.666, 5.686, 6.539], [2.891, 11.361, 2.959], [8.449, 3.449, 11.493], [4.693, 9.079, 8.252], [2.276, 5.654, 3.696], [7.767, 5.714, 5.228], [4.349, 4.155, 2.127], [6.877, 5.778, 2.313], [8.49, 9.737, 9.731], [5.756, 10.915, 2.236], [11.299, 8.518, 10.246], [2.522, 6.396, 0.871], [5.313, 0.366, 9.304], [7.506, 7.744, 7.629], [9.381, 2.902, 2.909]], "O": [[9.036, 2.971, 7.97], [5.79, 7.81, 7.699], [5.757, 6.931, 2.925], [3.983, 9.998, 6.93], [0.589, 7.93, 8.856], [8.721, 4.862, 6.421], [10.953, 1.7, 6.013], [7.792, 8.331, 10.512], [9.356, 3.799, 1.388], [9.484, 10.106, 2.594], [8.648, 4.808, 10.337], [3.287, 4.14, 3.597], [4.247, 0.249, 1.941], [11.315, 4.299, 7.012], [5.482, 8.673, 4.886], [5.46, 9.258, 1.994], [1.036, 9.314, 11.079], [9.131, 0.287, 7.771], [1.151, 5.229, 4.928], [8.176, 5.701, 3.547], [11.209, 7.099, 6.448], [6.525, 4.273, 8.145], [0.017, 11.192, 4.247], [1.985, 5.924, 7.657], [6.552, 1.427, 8.655], [5.587, 10.201, 9.253], [6.775, 0.441, 1.402], [2.227, 1.849, 6.273], [1.981, 6.292, 10.812], [3.183, 7.094, 3.953], [3.723, 0.65, 8.619], [6.99, 2.524, 5.909], [10.378, 7.149, 10.829], [6.78, 2.967, 0.113], [4.111, 2.749, 1.189], [4.293, 0.585, 5.688], [9.725, 9.799, 5.654], [8.319, 9.283, 7.96], [1.657, 10.756, 1.874], [8.309, 6.513, 8.51], [4.04, 5.575, 1.114], [6.12, 5.299, 5.587], [8.553, 0.44, 4.893], [6.01, 4.285, 2.593], [10.222, 9.841, 9.921], [0.098, 8.314, 1.856], [8.095, 7.42, 5.906], [7.366, 5.804, 0.66], [10.214, 1.378, 2.692], [4.98, 0.816, 10.926], [8.892, 7.653, 1.363], [4.29, 3.367, 6.321], [3.626, 10.077, 3.933], [2.823, 8.107, 1.32], [7.713, 2.4, 3.156], [2.266, 1.116, 3.909], [1.475, 5.693, 2.111], [10.125, 7.627, 3.891], [5.119, 2.164, 3.928], [1.396, 11.12, 6.612], [9.899, 3.618, 4.414], [9.098, 2.123, 10.546], [3.478, 8.169, 9.079], [6.176, 11.27, 3.941], [6.65, 10.71, 6.427], [7.918, 11.303, 10.096]], "Ti": [[8.261, 4.614, 8.43], [3.637, 2.306, 4.946], [8.448, 10.936, 6.439], [5.591, 1.736, 0.702], [9.961, 11.482, 3.69], [2.097, 7.013, 9.121], [5.158, 10.375, 5.361], [4.601, 8.215, 3.365], [0.819, 0.776, 5.45], [3.035, 0.267, 7.021], [6.817, 1.526, 4.381], [10.044, 3.264, 6.268], [8.336, 1.273, 9.113], [8.609, 6.882, 11.298], [9.957, 8.038, 5.571]]}}, "run_times": ["melt and quench on the learned potential PET-MAD-S 1.6 (with VASP's single points, to correct its pressure), 6 runs (99 to 102 atoms): 6,798 to 7,654 s each on 4 vCPUs (AMD EPYC).", "r²SCAN+rVV10 relaxation in VASP, 6 runs (99 to 102 atoms): 729 to 2,348 s each on 16 vCPUs (AMD EPYC, Intel Xeon).", "r²SCAN response to a field in VASP, 4 runs (99 to 102 atoms): 1,176 to 3,836 s each on 16 vCPUs (AMD EPYC, Intel Xeon).", "r²SCAN+rVV10 force constants in VASP, 4 runs (99 to 102 atoms): 1,493 to 2,117 s each on 16 vCPUs (AMD EPYC, Intel Xeon).", "r²SCAN+rVV10 elastic constants in VASP, 6 runs (99 to 102 atoms): 2,243 to 5,336 s each on 16 vCPUs (AMD EPYC, Intel Xeon).", "HSE06 levels in VASP, 4 runs (99 to 102 atoms): 237 to 423 s each on 16 vCPUs (AMD EPYC, Intel Xeon).", "r²SCAN optical spectrum in VASP, 4 runs (99 to 102 atoms): 1,015 to 1,785 s each on 16 vCPUs (AMD EPYC).", "r²SCAN response to a field in VASP (again, by damped steps, as the Born charges had missed their sum rule) (102 atoms): 3,013 s on 16 vCPUs (Intel Xeon)."]}